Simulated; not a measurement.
{"formula": "YAuO3", "space_group": "Pbcm", "property": "Mössbauer parameters", "of": {"nucleus": "197Au"}, "method": {"name": "r²SCAN", "program": "dft", "known_error": "Those of linear gold(I) were 11 to 38% too small, and those of square-planar gold(III) up to 1.9 mm/s off, most of all where the measured one is near zero."}, "notes": ["Spin–orbit coupling is left out, which can move the gradients at and beside Au. In our tests it moved some heavy elements' by next to nothing, and Bi's in Bi₂Se₃ by over half.", "The remaining notes are on the crystal's structure and ground state.", "In our tests on compounds of Rh, Ir, Pd, Pt or Au with oxygen or a halogen, the gap in r²SCAN was typically 30 to 50% narrower than HSE06's, which may itself be too wide."], "values": {"sites": {"Au": {"isomer_shift_mm_per_s": null, "quadrupole_splitting_mm_per_s": 2.26, "Vzz_1e21_V_per_m2": 21.3, "asymmetry": 0.02, "Vzz_axis": "at 87° to its shortest bond (to O)"}}}, "structure": {"cell": {"a": 3.788, "b": 12.748, "c": 5.537}, "sites": [["Y", "4d", 0.2372, 0.0765, 0.25], ["Au", "4d", 0.4426, 0.8305, 0.25], ["O", "4c", 0.2939, 0.25, 0], ["O", "8e", 0.2443, 0.5758, 0.0003]], "relaxed_in": "r²SCAN", "starting_structure": "a calculated one from the Alexandria database"}, "ground_state": {"method": "r²SCAN", "program": "dft", "energy_above_hull_meV_per_atom": 0, "magnetic_order": "none"}, "notes_on_the_results": {"notes": ["The parameters are for atoms at rest. Velocities are for the γ ray of 77.3 keV. The splitting has the sign of eQVzz, for the ground level's tabulated quadrupole moment Q of +547 mb (Stone, IAEA, INDC(NDS)-0833, 2021).", "At Au the isomer shift comes out as +1.76 mm/s.", "By Löwdin's projections in the DFT code, Au's d orbitals hold 9.00 electrons, and dxy + dx²−y² − (dxz + dyz)/2 − dz² is −0.66, with z along the axis of Vzz. These counts move charge from anions to cations, so they compare only between sites with like neighbours, and to about 0.03 electron. A positive imbalance makes Vzz more positive, but uneven p orbitals, which aren't counted, often outweigh it.", "The isomer shift is against a source in Pt, from the density at the nucleus by a straight line that is fitted to the measured shifts of 12 sites. It misses those by nearly a fifth of their range, so the shift isn't given as a value."]}, "run_times": {"this_property": ["r²SCAN single point with electric field gradients (20 atoms, 140 k-points): 31 s on 4 vCPUs (Intel Xeon).", "r²SCAN single point (20 atoms, 140 k-points): 28 s on 4 vCPUs (AMD EPYC).", "Together these used 3.9 vCPU-minutes."]}}